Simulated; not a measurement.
{"formula": "C18H12Br2N2Pd", "space_group": "P-1", "property": "refractive index and optical absorption", "method": {"name": "r²SCAN+rVV10 by independent particles, moved to HSE06's gap, without excitons, local fields, phonons or spin–orbit coupling", "program": "dft", "known_error": "In our tests on three crystals of molecules or rare-gas atoms the refractive index was 6 to 9% too high, partly because their relaxed cells are denser than the measured ones."}, "notes": ["The onsets rest on HSE06's gap, which is too narrow in such crystals, and leave out excitons, which lower a real edge and so take back much of that error, or reverse it. In our two tests, that gap lay 0.3 and 0.4 eV above the measured edge of absorption.", "Coordinates of k are in the reciprocal axes of the conventional cell."], "caution": "Some of these results are doubtful; see the notes after them.", "values": {"refractive_index_at_long_wavelengths": 2.07, "electronic_permittivity": 4.27, "refractive_index_at_589_nm": 2.25, "refractive_index_at_589_nm_by_polarisation": {"at 29° from b": 1.74, "at 27° from a": 2.34, "at 36° from c": 2.58}, "birefringence_at_long_wavelengths": 0.653, "birefringence_at_589_nm": 0.842, "abbe_number": null, "onset_of_direct_absorption_at_1_per_μm_eV": 2.55, "onset_above_band_gap_eV": 0.02, "onset_of_direct_absorption_at_10_per_μm_eV": 2.91, "direct_absorption_at_589_nm_per_μm": 0, "efficiency_of_an_ideal_solar_cell_0.5_μm_thick_by_direct_absorption_percent": 11.3}, "structure": {"cell": {"a": 8.892, "b": 8.805, "c": 11.08, "alpha": 73.95, "beta": 70.02, "gamma": 88.13}, "sites": [["N", "2i", 0.0528, 0.2343, 0.2791], ["N", "2i", 0.093, 0.711, 0.489], ["H", "2i", 0.0242, 0.6136, 0.9279], ["H", "2i", 0.0449, 0.1354, 0.8163], ["H", "2i", 0.1367, 0.4114, 0.8349], ["H", "2i", 0.1929, 0.0775, 0.6038], ["H", "2i", 0.1626, 0.7111, 0.0607], ["H", "2i", 0.313, 0.0499, 0.4243], ["H", "2i", 0.3118, 0.4989, 0.4665], ["H", "2i", 0.3721, 0.5217, 0.0602], ["H", "2i", 0.386, 0.2708, 0.7769], ["H", "2i", 0.4423, 0.4108, 0.2662], ["H", "2i", 0.4511, 0.0269, 0.199], ["H", "2i", 0.4848, 0.1217, 0.9561], ["Pd", "2i", 0.1855, 0.7354, 0.6299], ["C", "2i", 0.0098, 0.1833, 0.7293], ["C", "2i", 0.0357, 0.2028, 0.5033], ["C", "2i", 0.0907, 0.149, 0.6116], ["C", "2i", 0.0852, 0.3269, 0.0456], ["C", "2i", 0.1183, 0.1744, 0.3736], ["C", "2i", 0.1165, 0.7149, 0.2639], ["C", "2i", 0.1368, 0.2388, 0.1494], ["C", "2i", 0.1632, 0.6583, 0.379], ["C", "2i", 0.1746, 0.3386, 0.9145], ["C", "2i", 0.1958, 0.665, 0.1489], ["C", "2i", 0.2623, 0.098, 0.3468], ["C", "2i", 0.2801, 0.5462, 0.378], ["C", "2i", 0.284, 0.1633, 0.1161], ["C", "2i", 0.3124, 0.5592, 0.1493], ["C", "2i", 0.3171, 0.26, 0.881], ["C", "2i", 0.341, 0.0872, 0.22], ["C", "2i", 0.3525, 0.4973, 0.2652], ["C", "2i", 0.3706, 0.1748, 0.9805], ["Br", "2i", 0.2809, 0.8154, 0.7857], ["Br", "2i", 0.4663, 0.7526, 0.4888]], "relaxed_in": "r²SCAN+rVV10", "starting_structure": "a measured one from the Crystallography Open Database"}, "ground_state": {"method": "r²SCAN+rVV10", "program": "dft", "energy_above_hull_meV_per_atom": 223, "magnetic_order": "none"}, "notes_on_the_results": {"notes": ["Every transition is moved up by 0.74 eV, which makes the least direct gap 2.55 eV, as in HSE06. The band gap in HSE06 is 2.53 eV, and without phonons nothing is absorbed between the two.", "The transition across r²SCAN+rVV10's least direct gap, at a point near k = (0.18, 0.27, 0.54), is weak: its Kane energy 2|p|²/m is 0.15 eV, as a mean over polarisations. The first transition at that point whose mean Kane energy is 1 eV or more lies 1.09 eV higher.", "Some polarisation reaches 1 per μm at 2.55 eV, and at 2.79 eV all of them do, a spread of 0.23 eV. The first polarisation lies at 13° from a and the last at 27° from b, 87° apart.", "Up to 10 eV, the mean ε₂, smoothed by 0.1 eV, has 5 peaks, of which the lowest in energy and the most prominent are 6.2 at 3.7 eV, 6.7 at 5.0 eV, 3.1 at 6.0 eV and 1.9 at 7.1 eV.", "The mean index rises by 0.3427 from 656 to 486 nm, for an Abbe number of 3.6, which doesn't count, since the crystal absorbs at or near those wavelengths.", "Sunlight (AM1.5G) offers 5.8 mA/cm² above the band gap of 2.53 eV, of which a film 500 nm thick on a mirror, with no reflection at its front, absorbs 5.5. With only the radiative loss of a perfect absorber with that gap, a film's efficiency would be 11.3%.", "Spin–orbit coupling, which is left out, narrows the band gap by 0.06 eV, and may move the onsets by as much.", "The remaining notes are on the crystal's structure and ground state.", "In our tests on crystals of molecules, so narrow a gap in r²SCAN+rVV10 was typically 25 to 40% narrower than HSE06's."]}, "run_times": {"this_property": ["HSE06 single point with band energies (70 atoms, 12 k-points, bands at 8 k-points): 96 s on 32 vCPUs (Intel Xeon).", "r²SCAN+rVV10 single point with independent-particle optics (70 atoms, 36 k-points, 317 bands, k·p interpolation between the k-points): 2.6 min on 16 vCPUs (Intel Xeon).", "r²SCAN+rVV10 single point with independent-particle optics (70 atoms, 36 k-points, 1 k-point for the optics, 103 empty bands): 75 s on 16 vCPUs (Intel Xeon).", "Together these used 1.9 vCPU-hours."]}}